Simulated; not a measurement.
{"formula": "C11H10O2", "space_group": "P2_1", "property": "spin–orbit splittings at the band edges", "method": {"name": "r²SCAN with spin–orbit coupling", "program": "dft", "known_error": "In our tests on 11 semiconductors with no atom heavier than tellurium, r²SCAN's split-off energies were typically 5% under the measured ones (in Carrier and Wei, arXiv:cond-mat/0403409), while its gaps are usually too narrow, and its spin splittings have had only one test against measurement (Sakano et al., arXiv:1205.3005)."}, "notes": ["The bands, and so the gap, were made self-consistent with spin–orbit coupling, with no atom moved.", "Coordinates of k are in the reciprocal axes of the conventional cell.", "The remaining notes are on the crystal's structure and ground state.", "In a crystal of molecules, the gap in r²SCAN+rVV10 was typically 35 to 45% narrower than by G₀W₀ in our tests."], "values": {"r²SCAN_gap_without_the_coupling_eV": 2.65, "r²SCAN_gap_with_the_coupling_eV": 2.65, "valence_top_at": "near k = (0, 0.46, 0)", "conduction_bottom_at": "zone-boundary point k = (0.5, 0, −0.5)", "valence_spin_splitting_meV": 0, "conduction_spin_splitting_meV": 0, "conduction_spin_splitting_coefficient_α_eV_Å": "under 0.05"}, "structure": {"cell": {"a": 8.434, "b": 4.748, "c": 10.201, "beta": 97}, "sites": [["C", "2a", 0.0499, 0, 0.2301], ["C", "2a", 0.0731, 0.8367, 0.1228], ["C", "2a", 0.1501, 0.3645, 0.3941], ["C", "2a", 0.1689, 0.1953, 0.2833], ["C", "2a", 0.1996, 0.2833, 0.7523], ["C", "2a", 0.2146, 0.8628, 0.0633], ["C", "2a", 0.2668, 0.5532, 0.4417], ["C", "2a", 0.3127, 0.2181, 0.2233], ["C", "2a", 0.3317, 0.0477, 0.1123], ["C", "2a", 0.4088, 0.5745, 0.383], ["C", "2a", 0.432, 0.408, 0.2769], ["H", "2a", 0.0156, 0.1863, 0.9181], ["H", "2a", 0.0421, 0.3455, 0.4412], ["H", "2a", 0.1501, 0.0703, 0.7399], ["H", "2a", 0.2302, 0.7337, 0.978], ["H", "2a", 0.245, 0.3168, 0.8561], ["H", "2a", 0.2498, 0.6855, 0.5256], ["H", "2a", 0.2962, 0.3102, 0.6919], ["H", "2a", 0.4578, 0.9203, 0.7674], ["H", "2a", 0.5003, 0.7212, 0.4236], ["H", "2a", 0.4907, 0.9009, 0.009], ["O", "2a", 0.0832, 0.4888, 0.7068], ["O", "2a", 0.4721, 0.0755, 0.0571]], "relaxed_in": "r²SCAN+rVV10", "starting_structure": "a measured one from the Crystallography Open Database"}, "ground_state": {"method": "r²SCAN+rVV10", "program": "dft", "energy_above_hull_meV_per_atom": 188, "magnetic_order": "none"}, "notes_on_the_results": {"notes": ["Without the coupling, neither edge is a threefold level that lies clear of the other bands, so no split-off energy is given.", "Spins at the valence edge: the band's two branches lie within 1 meV of each other. The edge lies 0.055 Å⁻¹ from the zone-boundary point k = (0, 0.5, 0), where time reversal makes them meet, and 5.3 meV higher than the band there. That is more than the splitting, so the edge has been moved by something else, and no linear coefficient describes it.", "Spins at the conduction edge: the band's two branches lie within 1 meV of each other. Near the zone-boundary point k = (0.5, 0, −0.5) they have no splitting that is linear in k, or one with a coefficient under 0.05 eV Å.", "The remaining notes are on the crystal's structure and ground state.", "Its volume ends 7% smaller than in the measured structure from which it began. The calculation leaves out thermal and zero-point expansion."]}, "run_times": {"this_property": ["r²SCAN single point (46 atoms, 24 k-points): 16 s on 4 vCPUs (AMD EPYC).", "r²SCAN single point (46 atoms, 96 k-points): 17 s on 16 vCPUs (AMD EPYC).", "r²SCAN single point with band energies, 3 runs (46 atoms, 24 k-points): from 12 s (bands at 18 k-points) to 21 s (bands at 71 k-points) on 16 vCPUs (AMD EPYC), summing to 48 s.", "r²SCAN+SOC single point with band energies (46 atoms, 24 k-points, with a search for the band edges over many further k-points): 88 s on 16 vCPUs (AMD EPYC).", "Together these used 42 vCPU-minutes."]}}